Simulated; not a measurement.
{"formula": "Ba2In2O5", "space_group": "Ima2", "property": "point defect", "of": {"defect": "K on Ba's site"}, "method": {"name": "r²SCAN supercell at one k-point, searched from several starting structures in PBEsol, relaxed in VASP, given its energies by single points in our DFT code, corrected for its size, and set against HSE06's band edges", "program": "VASP 6.6.1 for the supercells' structures, with our DFT code for their energies, our DFT code for the band edges and the permittivity, and pydefect 0.10.1 for the correction", "known_error": "Twenty-four acceptors' levels were 0.26 eV from measured ones on average, and mostly too deep, and localised holes were up to 0.8 eV too deep; formation energies were 0.5 eV off for Schottky and Frenkel pairs, nearly all in halides, and a like calculation of neutral oxygen vacancies was 0.8 eV off. All those tests but the oxygen vacancies' had VASP's energies for the supercells, and not our DFT code's. The cells weren't relaxed again in our DFT code, which would usually change the energies only slightly. A capture's relaxation and emission peak are more sensitive to that."}, "notes": ["Charges from +1 to −1 were calculated, in a supercell of 90 atoms whose images lie 12.6 Å apart. There, at one mean-value k-point, away from Γ, VASP relaxed eight defect structures with PBEsol, and then, with r²SCAN, the best at each charge that the defect held. A relaxation stops, often at its first step in the second functional, once it is predicted to gain under 4 meV more in the first or 8 meV in the second, and that gain is counted. One that runs out of steps may have up to 50 meV left. The size correction (after Kumagai and Oba) uses a static permittivity of 13.0 to 16.7 by axis.", "Only the nearest neighbours are listed, so longer bonds may be left out.", "The remaining notes are on the crystal's structure and ground state.", "The gap of an oxide of Zn, Cd, In or tetravalent Sn in r²SCAN is often half the real one."], "caution": "Some of these results are doubtful; see the notes after them.", "values": {"host_band_gap_eV": 2.19, "stable_charges": [0, -1], "further_charges_may_be_stable": true, "transition_levels": [{"charges": "0/-1", "above_valence_band_eV": 0.27, "below_conduction_band_eV": 1.91, "kind": "hole localised at the defect"}], "formation_energy_with_fermi_level_at_valence_band_top_eV": {"0": 1.87, "-1": 2.14}, "formation_energy_with_fermi_level_in_mid_gap_eV": 1.05, "growth_for_these_energies": {"favours_the_defect": "most", "chemical_potentials_from_elements_at_0_K_eV": {"K": -1.96, "Ba": -4.58}, "in_equilibrium_with": ["O₂ gas at 1000 K and 1 bar", "solid KInO₂ from the Materials Project"]}, "unpaired_electrons": {"0": 1, "-1": 0}, "capture_of_a_carrier": {"charge_before": 0, "captures": "electron", "zero_phonon_line_eV": 1.91, "relaxation_energy_eV": 0.74, "mean_phonon_energy_meV": 43, "huang_rhys_factor": 17.2, "classical_barrier_to_nonradiative_capture_eV": 0.47, "emission_peak_if_radiative_eV": 1.17, "emission_width_at_300_K_eV": 0.51}}, "structure": {"cell": {"a": 16.709, "b": 6.135, "c": 5.983}, "sites": [["Ba", "8c", 0.1089, 0.0153, 0], ["In", "4a", 0, 0, 0.4952], ["In", "4b", 0.25, 0.5633, 0.0263], ["O", "4b", 0.25, 0.6332, 0.3687], ["O", "8c", 0.0081, 0.7459, 0.2488], ["O", "8c", 0.1371, 0.0537, 0.4742]], "relaxed_in": "r²SCAN", "starting_structure": "a calculated one from the Materials Project"}, "ground_state": {"method": "r²SCAN", "program": "our DFT code", "energy_above_hull_meV_per_atom": 1, "magnetic_order": "none"}, "notes_on_the_results": {"notes": ["Aligned by the mean electrostatic potential, HSE06's valence-band top lies 0.57 eV below r²SCAN's, and its conduction-band bottom 0.23 eV above r²SCAN's, whose gap is 1.38 eV with the supercell's settings. Unless it is said below, a deep level stays put while those edges move, so its depth changes by that edge's shift.", "The formation energies and levels are from single points in our DFT code with r²SCAN, at the same k-point, on the structures that VASP relaxed: the perfect cell's and the defect's at charges of +1, 0 and −1, and also as the trapped hole distorts it. The elements' energies are our DFT code's too, as the chemical potentials are. The structures, the spins, the orbitals that decide which states count and the relaxation that follows a capture are VASP's. So are r²SCAN's own gap and band edges above.", "At the level (0/−1) the hole is localised on a single O (one with 3 Ba, 2 In and 1 K neighbours). Its energy is taken from the orbital that it empties, in the distorted cell with that orbital filled, since r²SCAN would spread it out, and moves with the valence-band top from r²SCAN to HSE06. It isn't known whether the defect can turn positive, since no starting structure put a second hole into the first one's distortion.", "At a charge of −1, it has 8 O at 2.65 to 3.34 Å, where Ba had 8 O at 2.65 to 3.19 Å. At a charge of 0 the defect has the localised hole. 59% of its orbital is on one O, with 24% in all on two more O nearby. The first O's 2 bonds to In, of 2.13 Å, lengthen by 0.08 Å, its 3 bonds to Ba, of 2.75 to 2.81 Å, lengthen by between 0.07 and 0.11 Å, and its bond to K, of 2.87 Å, lengthens by 0.03 Å.", "These energies put the crystal 1 meV per atom above its competing phases of other formulas, which is within the functional's error, so it is taken as level with them, which narrows the chemical potentials' range or fixes them.", "At a charge of 0 the defect can capture an electron from the conduction-band bottom, which frees 1.91 eV. The atoms then move, by 2.9 amu^½ Å in mass-weighted distance, and give 0.74 eV to phonons, so the emission peaks at 1.17 eV. Of that relaxation, 0.27 eV is the correction for the cell's size, mostly for the ions' polarisation beyond it. The motion and its forces are only those within the cell. By the forces that set off that motion, the phonons' mean energy is 43 meV, and so the Huang–Rhys factor is 17. That makes the band 0.42 eV wide at half its height in the cold, and 0.51 eV at 300 K. The two states' parabolas cross 0.47 eV up, which is the classical barrier to capture without light. Any error in HSE06's gap passes into these energies. Stiff modes rule the phonons' mean energy, so the Huang–Rhys factor is a lower bound. In our tests in GaN, this method's emission peaks were 0.15 to 0.9 eV too low.", "With the Fermi level at the valence-band top, the formation energy is 3.52 eV at a charge of +1. By these runs that charge is never stable, and in a larger cell the defect may not keep it.", "O₂ is taken as no richer than at 1000 K and 1 bar, and all else is at 0 K. With the Fermi level less than 0.04 eV below the conduction-band bottom its energy is below zero, so it would form until it had pushed the Fermi level back.", "The remaining notes are on the crystal's structure and ground state.", "Learned potentials relaxed some other structures of this formula and put them higher, and DFT didn't calculate them, so one may still be lower."]}, "run_times": {"this_property": ["Our DFT code, r²SCAN single point, 6 runs: from 19 s (18 atoms, 32 k-points) to 93 s (90 atoms, 1 k-point, spin-polarised) on 4 vCPUs (Intel Xeon), summing to 5.2 min.", "Our DFT code, HSE06 single point (18 atoms, 64 k-points): 1.8 min on 16 vCPUs (AMD EPYC).", "Our DFT code, r²SCAN single point with band energies, 2 runs (18 atoms, 64 k-points): 16 s (bands at 15 k-points) and 21 s (bands at 4 k-points) on 4 vCPUs.", "Our DFT code, r²SCAN DFPT Γ-point phonons, permittivity and Born charges with their ground state (18 atoms, 72 k-points, further k-points of its own for the field's response): 2.1 min on 16 vCPUs (Intel Xeon).", "pydefect, finite-size charge corrections, 20 runs: 2 to 3 s each on 4 vCPUs (AMD EPYC), summing to 52 s.", "Its runs, timed or not, include those on the perfect crystal, and any on an element, but not those behind its hull of competing phases."]}}